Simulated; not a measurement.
{"formula": "Cu6ScO8", "space_group": "Fm-3m", "property": "orbital make-up of the electronic states", "method": {"name": "r²SCAN, with Löwdin's projections of the states", "program": "our DFT code", "known_error": "In our tests on 61 crystals, our DFT code and VASP agreed within 0.05 eV on a centre and 1 point on a share nine times in ten, but another choice of orbitals often changes a share by 10 to 60% of itself, and typically moves a centre by 0.1 eV, or by 0.3 for an early metal's d and 0.7 for a metal's p."}, "notes": ["Our DFT code projects the states on free atoms' orbitals, made orthogonal by Löwdin's method, and our own script averages over energy, so counts and shares are approximate.", "A shell's centre is the mean energy of the middle 80% of its filled states, over all its element's atoms, and its marks are the means around their 10% and 90% points. Its count includes its share of the bonds, so a formally empty shell has one too.", "What a shell has below the lowest energy that is counted, as in the 2s bands of N, O and F, is left out, so its count can be short.", "Energies are from the Fermi level, and states are counted down to −12 eV. A shell may have gaps between its marks, so its centre is a mean and needn't be a level. Weight in a distant band can pull a mark far out, and the centre too.", "Densities of states are of both spins, and are converged to about 5%, except beside narrow peaks and in dips. Those at the Fermi level are averaged over about 0.1 eV, so beside a steep edge they take in its tail.", "The rest of the states lies in shells that aren't named, such as most elements' outer s, or in no orbital, as between the atoms. Most metals' empty p shells aren't projected on, so their neighbours' counts and shares take in part of that weight.", "The d shell of Sc is wide enough to take in part of the neighbours' states, so its weight in the filled states and at the Fermi level can be too high.", "The remaining notes are on the crystal's structure and ground state.", "Without a U, r²SCAN can turn an insulating oxide or halide with moments into a metal.", "r²SCAN can give a metal moments that are too large, or that the real one lacks, and can choose the wrong order."], "caution": "The crystal's structure or ground state is in some doubt; see the notes after the results.", "structure": {"cell": {"a": 9.092}, "sites": [["Cu", "24d", 0, 0.25, 0.25], ["Sc", "4a", 0, 0, 0], ["O", "32f", 0.1407, 0.1407, 0.1407]], "relaxed_in": "r²SCAN", "starting_structure": "a calculated one, made by putting other elements into a structure from the Materials Project or the Crystallography Open Database and relaxing it with the learned potential PET-OMat"}, "values": {"filled_shells": {"Cu 3d": {"electrons_per_atom": 9.2, "centre_eV": -3.09, "lower_mark_eV": -5.7, "upper_mark_eV": -1.7}, "Sc 3d": {"electrons_per_atom": 1.1, "centre_eV": -4.22, "lower_mark_eV": -6.8, "upper_mark_eV": -1.6}, "O 2p": {"electrons_per_atom": 5.1, "centre_eV": -4.31, "lower_mark_eV": -6.6, "upper_mark_eV": -1.5}}, "states_at_the_fermi_level_per_eV_per_atom": 0.1, "mean_states_per_eV_per_atom_in_ranges_from_the_fermi_level": {"−1.5 to 0 eV": 0.27, "−0.3 to 0 eV": 0.3, "0 to 0.3 eV": 0.073, "0 to 1.5 eV": 0.24}, "shares_at_the_fermi_level_percent": {"O 2p": 49, "Cu 3d": 44, "Sc 3d": 1, "the rest": 7}, "states_at_the_fermi_level_per_eV_per_atom_of_its_element": {"Cu 3d": 0.11, "Sc 3d": 0.009, "O 2p": 0.093}}, "ground_state": {"method": "r²SCAN", "program": "our DFT code", "energy_above_hull_meV_per_atom": 18, "magnetic_order": "ferrimagnetic"}, "notes_on_the_results": {"notes": ["Within 1.5 eV of the Fermi level the density of states, per eV and atom and averaged over about 0.1 eV, is highest (0.85) at the lower end of that range. Unaveraged, it is under 0.002, as in a gap or a very light band, from about −1.33 to −1.03 eV.", "The remaining notes are on the crystal's structure and ground state.", "In its magnetic order, a distortion strains the crystal by up to 0.3% and shifts atoms by up to 0.03 Å, which is averaged out in the structure that is given."]}, "run_times": {"this_property": ["Our DFT code, r²SCAN single point with density of states (15 atoms, 8×8×8 k-mesh, 15×15×15 k-mesh for the density of states, spin-polarised): 2.1 min on 16 vCPUs (AMD EPYC)."]}}